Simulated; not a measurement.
{"formula": "Ca2FeAlAsO3", "space_group": "P4/nmm", "property": "band gap", "method": {"name": "HSE06, without phonons or spin–orbit coupling", "program": "dft", "known_error": "In our tests HSE06 left no gap in two magnets that are measured to have one of about 1 eV or more."}, "notes": ["The calculation keeps the crystal's symmetry, so it could miss a gap that needs orbitals or charges to order, or atoms to pair.", "The remaining notes are on the crystal's structure and ground state.", "In square sheets of Fe in tetrahedra, r²SCAN gives moments that are too large, and often a gap. Real crystals with such sheets are mostly metals, with smaller moments or, as in FeSe and LiFeAs, no magnetic order.", "r²SCAN can give a metal moments that are too large, or that the real one lacks, and can choose the wrong order."], "caution": "The crystal's structure or ground state is in some doubt; see the notes after the results.", "structure": {"origin_choice": 2, "cell": {"a": 3.7, "c": 15.618}, "sites": [["Ca", "2c", 0.25, 0.25, 0.2051], ["Ca", "2c", 0.25, 0.25, 0.4202], ["Fe", "2a", 0.75, 0.25, 0], ["Al", "2c", 0.25, 0.25, 0.6794], ["As", "2c", 0.25, 0.25, 0.8987], ["O", "2c", 0.25, 0.25, 0.5646], ["O", "4f", 0.75, 0.25, 0.3001]], "relaxed_in": "r²SCAN", "starting_structure": "a calculated one from the Materials Cloud three-dimensional crystals database, as copied in the data set Massive Atomic Diversity"}, "values": {"band_gap_eV": 0.0}, "measured": ["Measured: band gap 0 eV (42622 type, a metal, no gap)."], "ground_state": {"method": "r²SCAN", "program": "dft", "energy_above_hull_meV_per_atom": 0, "band_gap_eV": 0.0, "magnetic_order": "antiferromagnetic"}, "notes_on_the_results": {"notes": ["The valence and conduction bands overlap, by at least 0.25 eV.", "The remaining notes are on the crystal's structure and ground state.", "In its magnetic order, a distortion strains the crystal by up to 1.0% and shifts atoms by up to 0.09 Å, which is averaged out in the structure that is given."]}, "run_times": {"this_property": ["HSE06 single point with band energies, 2 runs (32 atoms, 40 k-points, bands at 3 k-points, spin-polarised): 13 to 14 min each on 32 vCPUs (AMD EPYC).", "PBEsol+U single point, 4 runs (32 atoms, 8 k-points, spin-polarised): 17 s to 2.4 min each on 4 vCPUs, summing to 4.0 min.", "PBEsol+U search for the lowest filling of the orbitals (32 atoms, 8 k-points, spin-polarised, light settings): 32 s on 4 vCPUs (Intel Xeon).", "Together these used 15 vCPU-hours."]}}